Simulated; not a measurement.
{"material": "amorphous Y₀.₆Hf₀.₄O₁.₇ on GaN", "family": "amorphous insulators on GaN and silicon carbide", "design": {"channel": "GaN", "host": "Y", "guest": "Hf", "share": 0.4, "nitrogen": 0}, "what": "one cell of amorphous Y₀.₆Hf₀.₄O₁.₇", "formula": "Hf15Y22O63", "method": "Quenched from the melt with the learned potential PET-MAD, which also gave the vibrations, and relaxed with its cell in r²SCAN (our DFT code). The gap with vibrations is from one snapshot, so its difference from the gap at rest is noisy. A gap is at Γ. It passes over one filled level for every 20 anions, and up to as many empty ones that are spread over fewer than ten atoms. The optical permittivity is from r²SCAN in VASP.", "check_against_measurements": {"summary": "Barriers for holes were compared with 18 photoemission values from three groups, mostly of simple oxides on GaN. A change of insulator within one group's values was 0.63 eV off, against 1.03 eV for predicting no change, but among the metal oxides alone it was hardly better than predicting no change. Barriers for electrons failed the same check (1.6 eV off, no better than no change), and oxynitrides, the interface's own dipole and the other properties are unchecked.", "properties": {"barrier for holes": {"bar": "missed, with an error in a change of 0.63 eV, where 0.5 was allowed and predicting no change gives 1.03", "least_change_taken_as_resolved": "0.65 eV"}}, "failed": {"barrier for electrons": "an error in a change of 1.63 eV, against a bar of 0.50 and 1.60 for predicting no change"}}, "known_limit": "Against 12 measured cases on GaN and SiC, ten of this method's conduction edges were within about 0.8 eV, as often high as low. MgO's was about 3 eV too low, and that of an oxide of Al and Ti 1.5 eV too high. So a change in the barrier for electrons between insulators was no better than predicting none.", "caveats": ["By our own rule, a cell is partly crystallised if its cations' strongest Bragg peak is over half a perfect crystal's. Glassy ones have 0.15 to 0.4 of it, and some lie between.", "The hybrid's gaps of these glasses can miss those of real films by about 2 eV either way. Silica's is 9.9 eV against a measured 8.9 (Afanas'ev and Stesmans, 2000), and MgO's barriers on GaN are 2.3 eV for holes and 0.1 for electrons, against a measured 1.2 and 2.8 (Supardan and colleagues, 2019)."], "quench_ps": 13.8, "partly_crystallised": false, "density_g_cm3": 6.439, "optical_permittivity_zz": 3.806, "gap_ev": {"r2scan": 4.106, "hse06": 5.102, "dielectric_dependent_pbe0": 5.958, "dielectric_dependent_pbe0_with_vibrations": 5.857}, "cations": {"Hf": {"anions_around": 5.933, "median_bond_angstrom": 2.097}, "Y": {"anions_around": 6.591, "median_bond_angstrom": 2.299}}, "largest_force_left_ev_angstrom": 0.019, "structure_from_learned_potential": {"lattice_angstrom": [[11.328, 0.0, 0.0], [0.0, 11.328, 0.0], [0.0, 0.0, 11.328]], "sites_fractional": [["O", 0.9033, 0.2009, 0.3844], ["Hf", 0.9295, 0.8574, 0.3253], ["Y", 0.1803, 0.6512, 0.3156], ["Hf", 0.0644, 0.1108, 0.3976], ["O", 0.1698, 0.3311, 0.0096], ["O", 0.5128, 0.9804, 0.9096], ["O", 0.5661, 0.7861, 0.4433], ["Hf", 0.3292, 0.9211, 0.3194], ["Hf", 0.052, 0.1875, 0.0082], ["Y", 0.5431, 0.6193, 0.7432], ["O", 0.8483, 0.7297, 0.58], ["O", 0.9527, 0.5194, 0.9851], ["Hf", 0.3831, 0.8866, 0.8001], ["Y", 0.4902, 0.1728, 0.3794], ["O", 0.6831, 0.2874, 0.8928], ["O", 0.3806, 0.3759, 0.0967], ["O", 0.9466, 0.8296, 0.1471], ["O", 0.7136, 0.9777, 0.5715], ["Y", 0.4257, 0.6314, 0.4926], ["O", 0.0135, 0.0157, 0.2413], ["Y", 0.5854, 0.7708, 0.2404], ["Hf", 0.4277, 0.503, 0.2169], ["O", 0.1877, 0.584, 0.5372], ["O", 0.67, 0.2141, 0.4481], ["O", 0.4944, 0.3408, 0.2893], ["Y", 0.6695, 0.4055, 0.3447], ["O", 0.6966, 0.7407, 0.0675], ["Y", 0.8245, 0.4215, 0.8648], ["O", 0.6456, 0.8113, 0.7192], ["Y", 0.5785, 0.2955, 0.0661], ["O", 0.8508, 0.8114, 0.8559], ["O", 0.1095, 0.1752, 0.5696], ["Y", 0.9587, 0.3821, 0.3163], ["O", 0.3699, 0.2377, 0.5177], ["O", 0.1807, 0.392, 0.7079], ["O", 0.9568, 0.966, 0.7101], ["O", 0.008, 0.2597, 0.1583], ["Hf", 0.0964, 0.92, 0.0911], ["O", 0.9146, 0.4491, 0.7015], ["O", 0.152, 0.2641, 0.3501], ["O", 0.8748, 0.1363, 0.0038], ["Y", 0.3054, 0.7114, 0.0039], ["Y", 0.2874, 0.0751, 0.5838], ["O", 0.4379, 0.9932, 0.4556], ["O", 0.6268, 0.1325, 0.1495], ["O", 0.0389, 0.0095, 0.9301], ["Hf", 0.0213, 0.3124, 0.6646], ["O", 0.4601, 0.9044, 0.1955], ["O", 0.4974, 0.741, 0.9024], ["Hf", 0.8151, 0.8603, 0.6837], ["O", 0.2393, 0.9647, 0.7343], ["O", 0.0588, 0.5138, 0.2225], ["Y", 0.2368, 0.3806, 0.5005], ["O", 0.3213, 0.5022, 0.3624], ["O", 0.9239, 0.9902, 0.4539], ["O", 0.7155, 0.5801, 0.8783], ["O", 0.7824, 0.3336, 0.2158], ["O", 0.559, 0.5817, 0.3317], ["O", 0.1999, 0.9987, 0.423], ["Hf", 0.1132, 0.4945, 0.0538], ["O", 0.2539, 0.5811, 0.1415], ["O", 0.7667, 0.803, 0.3192], ["O", 0.434, 0.785, 0.6479], ["O", 0.0919, 0.7657, 0.9876], ["O", 0.4648, 0.0245, 0.6885], ["Y", 0.8935, 0.7055, 0.0065], ["Y", 0.7198, 0.66, 0.4593], ["Y", 0.9862, 0.5903, 0.5571], ["Y", 0.2486, 0.2538, 0.1888], ["O", 0.2718, 0.7391, 0.8054], ["Hf", 0.5459, 0.902, 0.572], ["Y", 0.8209, 0.1545, 0.1852], ["O", 0.2075, 0.843, 0.2036], ["Hf", 0.8057, 0.1216, 0.5139], ["O", 0.1916, 0.097, 0.0808], ["Hf", 0.2138, 0.5859, 0.7246], ["O", 0.2963, 0.9044, 0.9685], ["O", 0.3784, 0.5405, 0.6705], ["Hf", 0.5898, 0.5976, 0.006], ["O", 0.06, 0.6788, 0.716], ["O", 0.017, 0.7241, 0.3915], ["Y", 0.3366, 0.3781, 0.8998], ["O", 0.865, 0.1919, 0.663], ["O", 0.9966, 0.2484, 0.8417], ["O", 0.4404, 0.2092, 0.9373], ["O", 0.8263, 0.5066, 0.4091], ["O", 0.7355, 0.0237, 0.8177], ["O", 0.6088, 0.477, 0.1288], ["Y", 0.4042, 0.0373, 0.0606], ["O", 0.0357, 0.401, 0.5048], ["O", 0.2198, 0.5406, 0.9097], ["O", 0.4639, 0.6593, 0.1245], ["Y", 0.6599, 0.8593, 0.9119], ["Y", 0.5764, 0.1383, 0.8143], ["Hf", 0.8974, 0.0892, 0.8244], ["O", 0.3589, 0.1086, 0.2466], ["O", 0.5999, 0.5682, 0.5722], ["O", 0.4866, 0.4957, 0.9007], ["O", 0.3329, 0.758, 0.3798], ["Y", 0.0963, 0.8509, 0.8049]]}, "structure_after_r2scan": {"lattice_angstrom": [[11.508, -0.078, -0.223], [-0.078, 11.168, 0.033], [-0.223, 0.033, 11.325]], "sites_fractional": [["O", 0.8985, 0.2013, 0.3748], ["Hf", 0.9235, 0.8521, 0.3283], ["Y", 0.1787, 0.6512, 0.3184], ["Hf", 0.06, 0.1133, 0.3944], ["O", 0.17, 0.33, 0.019], ["O", 0.529, 0.9808, 0.9069], ["O", 0.565, 0.7831, 0.4489], ["Hf", 0.3292, 0.9241, 0.3157], ["Hf", 0.0464, 0.1911, 0.0135], ["Y", 0.5427, 0.6127, 0.7485], ["O", 0.8506, 0.7272, 0.581], ["O", 0.9604, 0.5189, 0.975], ["Hf", 0.388, 0.8887, 0.8053], ["Y", 0.483, 0.1793, 0.4001], ["O", 0.6924, 0.2913, 0.8847], ["O", 0.3848, 0.3755, 0.0951], ["O", 0.9446, 0.8165, 0.1524], ["O", 0.7118, 0.976, 0.5648], ["Y", 0.422, 0.6286, 0.4969], ["O", 0.9945, 0.0135, 0.2405], ["Y", 0.5856, 0.7676, 0.2477], ["Hf", 0.4225, 0.5048, 0.2196], ["O", 0.1912, 0.5857, 0.5378], ["O", 0.6689, 0.2129, 0.4397], ["O", 0.4821, 0.3414, 0.2994], ["Y", 0.6639, 0.4034, 0.3316], ["O", 0.6977, 0.7456, 0.0726], ["Y", 0.8313, 0.4248, 0.856], ["O", 0.65, 0.8047, 0.7152], ["Y", 0.5917, 0.3087, 0.049], ["O", 0.8538, 0.8113, 0.8556], ["O", 0.1089, 0.1775, 0.5643], ["Y", 0.9497, 0.3873, 0.3074], ["O", 0.3621, 0.2397, 0.5276], ["O", 0.1744, 0.3952, 0.7094], ["O", 0.959, 0.9639, 0.7096], ["O", 0.9824, 0.2696, 0.148], ["Hf", 0.0827, 0.9223, 0.0989], ["O", 0.9143, 0.4513, 0.6918], ["O", 0.146, 0.2657, 0.3406], ["O", 0.8742, 0.1222, 0.9977], ["Y", 0.3002, 0.7246, 0.0158], ["Y", 0.2835, 0.0697, 0.5823], ["O", 0.4314, 0.9919, 0.4605], ["O", 0.6247, 0.1259, 0.1161], ["O", 0.0432, 0.0107, 0.931], ["Hf", 0.0183, 0.3141, 0.6604], ["O", 0.4638, 0.9024, 0.2051], ["O", 0.5067, 0.7386, 0.9016], ["Hf", 0.8155, 0.8605, 0.6807], ["O", 0.2431, 0.9651, 0.7356], ["O", 0.0543, 0.5191, 0.2167], ["Y", 0.2284, 0.3807, 0.5015], ["O", 0.3172, 0.5, 0.3645], ["O", 0.9224, 0.9887, 0.4546], ["O", 0.7235, 0.5818, 0.8959], ["O", 0.7646, 0.3281, 0.1986], ["O", 0.5518, 0.5816, 0.3377], ["O", 0.1976, 0.0038, 0.4115], ["Hf", 0.1167, 0.4965, 0.0527], ["O", 0.2546, 0.5808, 0.1481], ["O", 0.7641, 0.7952, 0.3272], ["O", 0.435, 0.7807, 0.6521], ["O", 0.0933, 0.7694, 0.9903], ["O", 0.4667, 0.0252, 0.6882], ["Y", 0.8899, 0.698, 0.0055], ["Y", 0.7131, 0.6513, 0.4703], ["Y", 0.9908, 0.5949, 0.5543], ["Y", 0.2604, 0.2516, 0.1947], ["O", 0.2744, 0.7424, 0.8148], ["Hf", 0.5446, 0.8986, 0.5765], ["Y", 0.8173, 0.1497, 0.174], ["O", 0.2076, 0.8439, 0.1977], ["Hf", 0.805, 0.1194, 0.5053], ["O", 0.1699, 0.0979, 0.1063], ["Hf", 0.2173, 0.5878, 0.7285], ["O", 0.3217, 0.9147, 0.9707], ["O", 0.377, 0.5365, 0.6799], ["Hf", 0.5897, 0.6039, 0.0123], ["O", 0.0671, 0.6801, 0.7143], ["O", 0.02, 0.7241, 0.3949], ["Y", 0.3395, 0.3774, 0.9029], ["O", 0.8683, 0.1908, 0.6536], ["O", 0.9931, 0.2524, 0.8406], ["O", 0.4499, 0.2125, 0.9295], ["O", 0.8178, 0.5054, 0.4007], ["O", 0.7397, 0.0223, 0.8032], ["O", 0.6029, 0.4826, 0.1413], ["Y", 0.4454, 0.0425, 0.0682], ["O", 0.0315, 0.4029, 0.4985], ["O", 0.2255, 0.5412, 0.9145], ["O", 0.4622, 0.6613, 0.1234], ["Y", 0.6692, 0.858, 0.9078], ["Y", 0.5823, 0.1395, 0.8102], ["Hf", 0.9004, 0.0877, 0.8208], ["O", 0.3714, 0.1078, 0.2473], ["O", 0.5946, 0.5609, 0.5798], ["O", 0.5013, 0.4824, 0.9064], ["O", 0.3313, 0.7597, 0.3817], ["Y", 0.0999, 0.8536, 0.8071]]}, "run_times": ["r²SCAN and HSE06 on the channel's crystal in our DFT code (4 atoms): 11 s on 16 vCPUs (Intel Xeon).", "melt, quench and vibrations of the glass with PET-MAD, 6 runs (100 atoms): 817 to 2,435 s each on 4 vCPUs (AMD EPYC, Intel Xeon).", "r²SCAN relaxation of the glass in our DFT code, 6 runs (100 atoms): 162 to 617 s each on 16 vCPUs (AMD EPYC, Intel Xeon).", "levels of the glass in our DFT code, once with HSE06 and twice with dielectric-dependent PBE0, 6 runs (100 atoms): 438 to 1,400 s each on 16 vCPUs (AMD EPYC, Intel Xeon).", "melt and quench of the insulator on the channel with PET-MAD, 10 runs (285 atoms): 632 to 1,278 s each on 16 vCPUs (AMD EPYC, Intel Xeon).", "r²SCAN relaxation of the stack in our DFT code, 10 runs (375 atoms): 491 to 1,582 s each on 16 vCPUs (AMD EPYC, Intel Xeon)."]}